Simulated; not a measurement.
{"formula": "FrAmCl3", "space_group": "I4/mcm", "property": "electric field gradients and quadrupole couplings", "method": {"name": "r²SCAN+rVV10", "program": "dft", "known_error": "In our tests on 74 crystals, none a known magnet or with a U, 83 quadrupole couplings lay typically 10% from the measured ones, but small ones can be far off, and in four salts with nearly degenerate d orbitals Fe's Mössbauer splittings were mostly 1.6 to 3 times too large."}, "notes": ["The gradients are for atoms at rest. Vzz is the tensor's principal value of largest size. A coupling is the size of eQVzz/h, for the isotope's tabulated quadrupole moment Q (Stone, IAEA, INDC(NDS)-0833, 2021). A site's number counts its element's sites in the structure's order.", "Spin–orbit coupling is left out, which can move the gradients at and beside Am. In our tests it moved some heavy elements' by next to nothing, and Bi's in Bi₂Se₃ by over half.", "We haven't compared a gradient at Fr with measurement, so the known error doesn't cover it.", "The gradients are those of the magnetic state, whose order, uneven filling of the orbitals or slight distortion can give a site a gradient or an asymmetry that the structure's symmetry forbids. Where it makes a site's atoms differ, the largest is given. An NQR line leaves out the hyperfine field of that order, which would split it.", "The remaining notes are on the crystal's structure and ground state.", "Nearly all the compounds of Am and Fr from which the hull is built are copies of like elements' compounds, so a missing competing phase is likelier than usual.", "A partly filled 5f shell has several states in r²SCAN, and a calculation can end in one that is up to 0.1 eV per atom above the lowest, with another gap and another ranking of the magnetic orders. In our tests against measurement, r²SCAN bound trivalent americium too weakly, by about 0.8 eV for each Am atom, and tetravalent by 0.4. So it can make americium divalent where it really isn't.", "The ground state's moments on americium are the spins alone, without the orbital moments that spin–orbit coupling brings. In trivalent americium, the usual kind, the orbital moment cancels the spin, so americium may really have no moment.", "r²SCAN puts the filled 5f levels of americium too high and the empty ones too low, so the real gap may be much wider than r²SCAN's, as it was by 1.5 to 2 eV in our tests of three dioxides.", "The ground state's two gaps alone don't show whether spin–orbit coupling has inverted the bands.", "With spin–orbit coupling a gap in r²SCAN+rVV10 is usually too narrow, unless the bands are inverted, so it needn't be nearer the real one than the gap without.", "r²SCAN+rVV10 can choose the wrong magnetic order, or give one to a crystal that really has none."], "values": {"sites": {"Fr": {"Vzz_1e21_V_per_m2": -8.55, "asymmetry": 0.0}, "Am": {"Vzz_1e21_V_per_m2": null}, "Cl1": {"Vzz_1e21_V_per_m2": 2.5, "asymmetry": 0.0, "Vzz_axis": "along c (towards a neighbouring Am)", "isotope": "35Cl", "quadrupole_coupling_size_MHz": 4.93, "highest_NQR_line_MHz": 2.46}, "Cl2": {"Vzz_1e21_V_per_m2": 2.49, "asymmetry": 0.16, "Vzz_axis": "at right angles to c (towards a neighbouring Am)", "isotope": "35Cl", "quadrupole_coupling_size_MHz": 4.92, "highest_NQR_line_MHz": 2.47}}}, "structure": {"cell": {"a": 7.824, "c": 11.344}, "sites": [["Fr", "4b", 0, 0.5, 0.25], ["Am", "4c", 0, 0, 0], ["Cl", "4a", 0, 0, 0.25], ["Cl", "8h", 0.2017, 0.7017, 0]], "relaxed_in": "r²SCAN+rVV10", "starting_structure": "a guess, made by putting other elements into another crystal's structure, with its cell estimated from like compounds, by learned potentials and a fit to DFT's volumes"}, "ground_state": {"method": "r²SCAN+rVV10", "program": "dft", "energy_above_hull_meV_per_atom": 13, "magnetic_order": "ferromagnetic"}, "notes_on_the_results": {"notes": ["In 10²¹ V/m², Vzz comes out as +3.35 (asymmetry 0.00) at Am. That isn't given as a value, since the f shell may be partly filled, and this calculation can't be relied on for which of its orbitals are filled.", "By Löwdin's projections, Cl1's p orbital along the axis of Vzz holds 1.78 electrons, and the two across it 1.87 each on average; Cl2's p orbital along the axis of Vzz holds 1.78 electrons, and the two across it 1.87 each on average. These counts move charge from anions to cations, so they compare only between sites with like neighbours, and to about 0.03 electron. In our tests an imbalance of under 0.2 electron followed the gradient poorly."]}, "run_times": {"this_property": ["r²SCAN+rVV10 single point with electric field gradients (10 atoms, 128 k-points, spin-polarised): 72 s on 4 vCPUs (Intel Xeon).", "r²SCAN+rVV10 single point (10 atoms, 128 k-points, spin-polarised): 53 s on 4 vCPUs (Intel Xeon).", "Together these used 8.3 vCPU-minutes."]}}